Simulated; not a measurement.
{"material": "amorphous SiO₂/largely crystalline HfO₂ with an oxide layer of 75% Mo and 25% Te", "family": "dipole layers between amorphous silica and largely crystalline hafnia", "design": {"dopant": "Te", "codopant": "Mo", "share": 75}, "added_cations_1e14_per_cm2": {"Mo": 5.44, "Te": 1.81}, "method": "Learned potentials made this structure. NEP89 quenched the two films, and PET-MAD relaxed them, and then, with every mass set to 25 u, melted the middle of the stack at 5000 K, held it at 3200 K for 4.5 ps, cooled it to 1400 K in 9 ps and then to 100 K, and relaxed it. r²SCAN at 500 eV (PAW, Γ point, dipole correction) then relaxed it for up to 12 steps, towards 0.12 eV/Å. Atoms tagged 0 stayed where the potentials put them, and those tagged 2 moved as one body. The undoped stacks' and crystalline oxides' values were calculated beforehand in the DFT code, with the same PAW files. A threshold shift is the vacuum step of a blank, which is the same stack with a layer of HfO₂, less this stack's.", "check_against_measurements": "This method missed its check: for six elements, differences between mean shifts were 0.32 V off, where 0.25 was allowed and predicting no change gives 0.44. That supports a large change's direction, and not its size. The other quantities are unchecked. No measured shift was compared for Mo. No measured shift was compared for Te.", "limits": "There is no silicon channel, gate metal or fixed charge, and the layer was put at the interface by hand. The potentials have no explicit long-range electrostatics. PET-MAD's energies favour large dipoles more than r²SCAN's do, so it probably exaggerates differences between layers. The slab's free faces can set its gap. The melt's height is fixed by an assumed volume for each oxide, which the added thickness mostly repeats.", "note": "This is one small glass. Its step scatters from glass to glass by 0.6 to 1.2 V, depending on the layer, so only the mean of many is a prediction. A state's shares are as the DFT code divides it among the atoms, and another division would give other shares.", "zero_of_the_shifts": "The blank only adds HfO₂ to HfO₂, which should shift nothing, yet its vacuum step lies 0.26 ± 0.05 V from that of the stack with no layer, for an unknown cause. So the zero of these shifts is unsure by about that much, and those from the blank were mostly more negative than the measured ones.", "threshold_shift_of_all_cells_V": {"mean": -0.479, "standard_error": 0.072, "cells": 123, "mean_from_the_stack_with_no_layer": -0.195}, "r2SCAN": {"vacuum_step_hafnia_less_silica_eV": -1.577, "slab_gap_eV": 2.442, "highest_filled_state_shares": {"Si": 0.0, "O": 0.95, "Hf": 0.03, "Mo": 0.02, "Te": 0.0}, "lowest_empty_state_shares": {"Si": 0.0, "O": 0.4, "Hf": 0.02, "Mo": 0.56, "Te": 0.02}, "threshold_shift_V": -0.825, "largest_force_left_eV_per_angstrom": 0.066, "dopants": {"Mo": {"effective_coordination_number": 3.94, "oxygen_bond_angstrom": 1.783, "share_of_its_oxygens_on_Si": 0.12, "share_of_its_oxygens_on_Hf": 0.44}, "Te": {"effective_coordination_number": 3.46, "oxygen_bond_angstrom": 1.952, "share_of_its_oxygens_on_Si": 0.57, "share_of_its_oxygens_on_Hf": 0.29}}, "Si_O_Si_bridges": 44, "oxygens_on_one_Si": 8, "O_O_bonds": 0}, "structure_from_the_learned_potentials": {"cell_angstrom": [10.5, 10.5, 31.0], "elements": "Si O O O O O Si Si Si O O Si O O O O Si O Si O O Si Si O O O Si O O Si O O Si Si O Si O Si O O Si Si Si O O O O O Si O O O O O O O O O Si O O O Si O Si O Si O O O Si O Hf Hf Hf O O O O O O O O O O O O Hf Hf Hf O O Hf Hf Hf O Hf Hf O Hf Hf O O O O O Hf O O O Hf Hf O Hf O O O Hf O Hf O O O O O O O O Hf O O O O O O Hf Hf Hf O Hf O O O O O Mo Mo Mo O O O O O O O Te O Mo O O O O O O O O O O Te Mo O O O Mo", "tags": "111000101110100101011000000101000111100011001001010100101011011010010101222211222112211111121122212121211122111121112212211112222212212122211122111111111111111111111111111111", "positions_angstrom": [[0.327, 6.366, 13.162], [8.838, 5.299, 10.086], [4.283, 10.162, 10.075], [1.648, 9.165, 5.806], [3.771, 7.743, 5.428], [7.476, 1.032, 6.069], [3.784, 3.18, 12.674], [8.667, 5.42, 8.482], [6.436, 8.086, 11.377], [4.75, 4.238, 13.509], [6.68, 3.878, 10.619], [5.131, 8.196, 6.215], [1.474, 0.924, 12.667], [7.151, 5.95, 8.362], [3.136, 3.356, 7.371], [8.208, 4.656, 12.573], [9.757, 3.975, 6.46], [0.076, 3.444, 11.616], [4.71, 3.02, 7.343], [4.617, 2.495, 11.503], [1.699, 4.3, 9.606], [0.182, 9.459, 6.422], [2.316, 7.725, 6.124], [6.136, 0.165, 8.091], [9.752, 8.157, 6.085], [8.655, 4.036, 7.648], [6.038, 0.501, 6.532], [2.214, 9.278, 11.513], [9.465, 2.635, 5.655], [1.313, 4.438, 11.182], [4.958, 1.707, 6.405], [1.26, 6.576, 5.705], [10.224, 6.617, 6.27], [3.704, 8.924, 10.976], [2.597, 4.02, 12.053], [5.758, 2.593, 10.354], [0.788, 2.777, 14.307], [5.891, 5.716, 7.373], [1.317, 1.88, 8.673], [0.708, 3.971, 7.177], [5.862, 10.323, 9.623], [7.605, 5.109, 11.165], [0.189, 0.71, 8.832], [9.818, 6.382, 7.841], [9.116, 1.177, 15.252], [0.458, 9.828, 7.998], [9.933, 0.17, 5.706], [6.47, 1.128, 10.409], [9.016, 1.282, 6.422], [3.335, 2.173, 13.875], [6.062, 6.858, 6.199], [0.214, 0.304, 10.385], [9.345, 1.273, 8.043], [4.539, 5.926, 8.265], [3.512, 7.583, 10.077], [2.402, 7.455, 7.734], [6.444, 2.277, 14.624], [9.585, 5.311, 5.532], [0.913, 10.245, 11.744], [7.573, 8.818, 12.239], [4.741, 8.423, 7.786], [9.473, 7.171, 12.873], [1.807, 1.56, 14.122], [5.104, 2.772, 8.888], [8.949, 8.672, 13.03], [5.697, 9.625, 5.709], [1.774, 3.389, 8.242], [0.955, 5.931, 11.716], [5.662, 4.224, 6.774], [10.177, 9.593, 12.541], [3.788, 7.325, 8.541], [3.46, 6.166, 15.806], [4.443, 4.576, 25.132], [7.943, 9.829, 25.15], [6.193, 1.912, 24.035], [7.943, 0.797, 23.758], [2.68, 7.391, 21.929], [10.141, 9.435, 16.872], [6.195, 8.534, 25.519], [4.444, 3.323, 23.547], [7.947, 8.578, 23.565], [2.62, 9.927, 21.647], [8.046, 10.452, 19.807], [6.191, 5.724, 25.565], [6.19, 0.478, 25.571], [0.856, 4.929, 19.932], [8.507, 9.024, 14.537], [4.377, 8.807, 21.426], [8.014, 8.895, 21.448], [2.66, 0.92, 20.181], [4.954, 5.124, 20.541], [4.443, 0.796, 23.75], [9.655, 6.133, 20.353], [0.949, 3.59, 21.471], [4.443, 9.831, 25.147], [0.943, 0.797, 23.751], [0.943, 4.578, 25.138], [8.056, 3.457, 21.403], [4.446, 8.576, 23.564], [4.399, 3.489, 21.434], [7.942, 4.576, 25.136], [0.97, 7.359, 19.976], [2.693, 0.48, 25.568], [6.718, 6.492, 11.263], [6.227, 2.581, 21.773], [6.181, 7.464, 21.845], [2.695, 7.166, 24.044], [9.69, 3.284, 25.511], [10.144, 1.307, 17.859], [9.81, 9.932, 21.542], [6.198, 6.599, 19.913], [2.657, 6.104, 20.232], [9.696, 8.537, 25.521], [0.982, 8.741, 21.411], [7.391, 10.292, 16.971], [0.97, 2.219, 19.997], [7.944, 6.052, 23.752], [9.692, 1.915, 24.039], [7.643, 5.168, 20.49], [9.695, 7.168, 24.046], [2.695, 5.725, 25.565], [2.7, 1.236, 18.057], [1.032, 10.17, 19.558], [9.729, 7.432, 21.954], [3.197, 4.834, 18.512], [2.694, 3.285, 25.503], [0.939, 3.324, 23.553], [9.694, 0.48, 25.572], [2.693, 1.914, 24.034], [7.943, 3.325, 23.55], [9.718, 4.662, 21.798], [9.693, 5.725, 25.565], [0.945, 6.049, 23.751], [2.266, 8.627, 16.846], [0.944, 8.575, 23.564], [9.85, 0.878, 20.083], [0.943, 9.831, 25.146], [6.194, 7.167, 24.044], [6.192, 3.282, 25.504], [1.384, 10.396, 17.21], [9.638, 2.073, 21.849], [4.226, 7.47, 19.904], [4.445, 6.05, 23.747], [2.693, 8.537, 25.518], [9.277, 5.683, 18.304], [2.715, 7.63, 15.346], [5.55, 3.621, 15.051], [8.755, 10.17, 15.958], [1.811, 3.317, 16.909], [4.333, 10.29, 19.911], [6.661, 4.856, 15.52], [3.812, 2.646, 19.677], [1.331, 7.238, 14.093], [2.726, 2.124, 21.914], [8.779, 2.749, 19.521], [9.994, 3.216, 18.029], [4.939, 8.461, 11.957], [6.194, 10.339, 19.272], [6.213, 9.903, 21.307], [6.553, 8.892, 9.957], [8.514, 6.739, 15.925], [1.756, 0.56, 15.381], [8.117, 7.599, 19.964], [4.586, 3.179, 16.595], [3.851, 8.544, 14.512], [5.851, 1.239, 18.374], [2.669, 4.687, 21.675], [10.405, 5.052, 14.032], [9.669, 3.432, 13.342], [8.028, 5.558, 17.007], [8.603, 3.683, 16.754], [6.569, 6.003, 17.94], [6.063, 8.727, 18.618], [3.235, 3.194, 17.845]]}, "structure_after_r2SCAN": {"cell_angstrom": [10.5, 10.5, 31.0], "elements": "Si O O O O O Si Si Si O O Si O O O O Si O Si O O Si Si O O O Si O O Si O O Si Si O Si O Si O O Si Si Si O O O O O Si O O O O O O O O O Si O O O Si O Si O Si O O O Si O Hf Hf Hf O O O O O O O O O O O O Hf Hf Hf O O Hf Hf Hf O Hf Hf O Hf Hf O O O O O Hf O O O Hf Hf O Hf O O O Hf O Hf O O O O O O O O Hf O O O O O O Hf Hf Hf O Hf O O O O O Mo Mo Mo O O O O O O O Te O Mo O O O O O O O O O O Te Mo O O O Mo", "tags": "111000101110100101011000000101000111100011001001010100101011011010010101222211222112211111121122212121211122111121112212211112222212212122211122111111111111111111111111111111", "positions_angstrom": [[0.501, 6.433, 13.172], [8.911, 5.302, 10.072], [4.383, 10.172, 10.104], [1.648, 9.165, 5.806], [3.771, 7.743, 5.428], [7.476, 1.032, 6.069], [3.985, 3.281, 12.671], [8.667, 5.42, 8.482], [6.55, 8.098, 11.394], [5.041, 4.285, 13.472], [6.765, 3.907, 10.581], [5.131, 8.196, 6.215], [1.573, 0.996, 12.665], [7.151, 5.95, 8.362], [3.136, 3.356, 7.371], [8.325, 4.628, 12.566], [9.757, 3.975, 6.46], [0.274, 3.486, 11.671], [4.71, 3.02, 7.343], [4.742, 2.526, 11.495], [1.779, 4.303, 9.608], [0.182, 9.459, 6.422], [2.316, 7.725, 6.124], [6.136, 0.165, 8.091], [9.752, 8.157, 6.085], [8.655, 4.036, 7.648], [6.038, 0.501, 6.532], [2.31, 9.329, 11.546], [9.465, 2.635, 5.655], [1.484, 4.492, 11.197], [4.958, 1.707, 6.405], [1.26, 6.576, 5.705], [10.224, 6.617, 6.27], [3.785, 8.933, 10.984], [2.816, 4.16, 12.047], [5.844, 2.62, 10.317], [0.992, 2.859, 14.339], [5.891, 5.716, 7.373], [1.317, 1.88, 8.673], [0.708, 3.971, 7.177], [5.952, 10.342, 9.636], [7.708, 5.107, 11.172], [0.189, 0.71, 8.832], [9.818, 6.382, 7.841], [9.444, 1.176, 15.296], [0.458, 9.828, 7.998], [9.933, 0.17, 5.706], [6.578, 1.165, 10.372], [9.016, 1.282, 6.422], [3.506, 2.261, 13.83], [6.062, 6.858, 6.199], [0.28, 0.313, 10.391], [9.345, 1.273, 8.043], [4.539, 5.926, 8.265], [3.526, 7.612, 10.076], [2.402, 7.455, 7.734], [6.884, 2.363, 14.426], [9.585, 5.311, 5.532], [1.008, 10.304, 11.757], [7.66, 8.812, 12.315], [4.741, 8.423, 7.786], [9.64, 7.233, 12.899], [2.004, 1.641, 14.095], [5.104, 2.772, 8.888], [9.068, 8.716, 13.062], [5.697, 9.625, 5.709], [1.774, 3.389, 8.242], [1.098, 5.986, 11.718], [5.662, 4.224, 6.774], [10.27, 9.668, 12.573], [3.788, 7.325, 8.541], [3.796, 6.252, 15.68], [5.081, 4.726, 25.046], [8.581, 9.979, 25.064], [6.83, 2.062, 23.949], [8.581, 0.947, 23.671], [3.305, 7.516, 21.844], [10.553, 9.514, 16.842], [6.832, 8.685, 25.433], [5.082, 3.474, 23.461], [8.584, 8.728, 23.478], [3.248, 10.046, 21.541], [8.686, 10.55, 19.747], [6.828, 5.874, 25.478], [6.827, 0.628, 25.485], [1.483, 5.024, 19.832], [8.686, 9.082, 14.591], [5.013, 8.933, 21.32], [8.644, 9.005, 21.354], [3.29, 1.02, 20.074], [5.54, 5.25, 20.434], [5.081, 0.946, 23.664], [10.287, 6.251, 20.259], [1.578, 3.703, 21.379], [5.08, 9.981, 25.06], [1.58, 0.948, 23.664], [1.58, 4.728, 25.051], [8.673, 3.608, 21.325], [5.083, 8.726, 23.477], [5.026, 3.603, 21.335], [8.579, 4.726, 25.049], [1.594, 7.462, 19.894], [3.33, 0.631, 25.482], [6.844, 6.505, 11.284], [6.854, 2.728, 21.703], [6.816, 7.616, 21.737], [3.332, 7.316, 23.958], [10.327, 3.434, 25.424], [10.709, 1.406, 17.812], [10.442, 10.058, 21.485], [6.81, 6.743, 19.8], [3.296, 6.203, 20.156], [10.334, 8.687, 25.434], [1.61, 8.854, 21.323], [7.803, 10.326, 17.136], [1.594, 2.319, 19.911], [8.581, 6.202, 23.666], [10.33, 2.065, 23.953], [8.245, 5.303, 20.43], [10.332, 7.318, 23.959], [3.332, 5.875, 25.479], [3.275, 1.295, 17.948], [1.624, 10.266, 19.48], [10.357, 7.558, 21.863], [3.796, 4.922, 18.395], [3.332, 3.435, 25.416], [1.576, 3.474, 23.467], [10.332, 0.63, 25.485], [3.331, 2.064, 23.947], [8.58, 3.475, 23.464], [10.35, 4.791, 21.7], [10.33, 5.875, 25.479], [1.582, 6.199, 23.665], [2.636, 8.678, 16.791], [1.581, 8.725, 23.477], [10.469, 0.999, 20.042], [1.581, 9.981, 25.06], [6.831, 7.317, 23.957], [6.829, 3.433, 25.418], [1.848, 10.484, 17.196], [10.27, 2.215, 21.769], [4.814, 7.58, 19.829], [5.082, 6.2, 23.66], [3.331, 8.687, 25.431], [9.845, 5.721, 18.217], [2.991, 7.693, 15.264], [6.058, 3.736, 14.909], [9.107, 10.176, 16.008], [2.377, 3.382, 16.834], [4.972, 10.394, 19.802], [7.227, 4.93, 15.371], [4.404, 2.754, 19.566], [1.536, 7.286, 14.09], [3.367, 2.242, 21.815], [9.384, 2.87, 19.44], [10.562, 3.313, 17.943], [5.031, 8.428, 11.925], [6.852, 10.447, 19.178], [6.848, 10.073, 21.21], [6.686, 8.935, 9.99], [9.039, 6.841, 15.9], [2.045, 0.63, 15.344], [8.773, 7.706, 19.871], [5.147, 3.282, 16.452], [4.082, 8.632, 14.398], [6.498, 1.447, 18.445], [3.298, 4.797, 21.593], [10.561, 5.118, 14.03], [9.868, 3.48, 13.377], [8.586, 5.596, 16.925], [9.185, 3.74, 16.645], [7.127, 5.993, 17.867], [6.683, 8.734, 18.699], [3.816, 3.279, 17.752]]}, "run_times": ["melt and quench of 2 cells with the learned potential PET-MAD, 64 runs (174 atoms): 2,649 to 7,517 s each on 4 vCPUs (AMD EPYC, Intel Xeon).", "r²SCAN relaxation, 128 runs (174 atoms): 119 to 996 s each on 16 vCPUs (AMD EPYC, Intel Xeon).", "HSE06 single point, 4 runs (174 atoms): 611 to 1,104 s each on 16 vCPUs (AMD EPYC, Intel Xeon)."]}